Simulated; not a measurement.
{"formula": "HfFe3Ge2", "space_group": "P6_3/mmc", "property": "magnetocrystalline anisotropy and orbital moments", "method": {"name": "r²SCAN with spin–orbit coupling, in the projected form, by second variation, summed by tetrahedra", "program": "dft", "known_error": "On 20 ferromagnetic metals in our tests, given their measured structures and orders, it had the measured easy direction for 16 and the anisotropy constant within a factor of two for 10, but another order can reverse its sign. r²SCAN has no unique form for spins that can tilt. On 60 random magnets with small cells, in the DFT code but with smearing, older PAW data and coarser k-meshes, the spin–orbit part in its multicollinear form, which we trust less, differed from the projected form's by a median of 21%, and had the other sign for 6. In the projected form, second variation came within 10% of self-consistent runs for 56 of the 58 of those that had both."}, "notes": ["In the calculated order, spins are parallel out to 4.00 Å, and opposed in all of the Fe2–Fe2 pairs at 4.32 Å and in none of the Fe1–Fe2 pairs at 4.71 Å. An element's sites are numbered as they come in the structure. The real crystal's pattern can be another.", "With so heavy an element, second variation can be a third off a self-consistent result.", "The anisotropy is for 0 K, and includes the dipolar energy. We haven't tested the orbital moments against measurements.", "The remaining notes are on the crystal's structure and ground state.", "r²SCAN puts the magnetic metals Cr, Fe and Co too low in energy beside many of their compounds, so one that has been made can seem unstable, most of all where that element is among its competing phases.", "r²SCAN can give a metal moments that are too large, or that the real one lacks, and can choose the wrong order."], "values": {"anisotropy_constant_MJ_per_m3": -0.17, "anisotropy_energy_meV_per_magnetic_atom": -0.03, "easy_plane_at_right_angles_to": "c", "direction_is_clear_of_the_k_point_error": true, "orbital_moments_μB": {"spins along c": {"Fe1": 0.049, "Fe2": 0.068}, "spins along a": {"Fe1": 0.057, "Fe2": 0.078}}}, "structure": {"cell": {"a": 3.996, "c": 12.437}, "sites": [["Hf", "2b", 0, 0, 0.25], ["Fe", "2a", 0, 0, 0], ["Fe", "4f", "1/3", "2/3", 0.0764], ["Ge", "4f", "1/3", "2/3", 0.6226]], "relaxed_in": "r²SCAN", "starting_structure": "a calculated one from the Alexandria database"}, "ground_state": {"method": "r²SCAN", "program": "dft", "energy_above_hull_meV_per_atom": 72, "magnetic_order": "antiferromagnetic"}, "notes_on_the_results": {"notes": ["Spin–orbit coupling is added to the collinear state by second variation. In r²SCAN the spin moments within atomic spheres are Fe1 ±2.81, Fe2 ±2.23 μB.", "The spins lie in the plane at right angles to c. Along c they cost 0.0303 meV per magnetic atom more, so K = −0.170 MJ/m³, to within about 0.044 from the k-points and how they are summed.", "In meV per magnetic atom, the energy along a less that along c is made of +0.100 from spin–orbit coupling in second variation with smearing, −0.016 from removing the smearing and −0.115 from the dipolar fields between the atoms (without a sample's shape). Half the change in each element's spin–orbit energy is Hf −0.015, Fe +0.119, Ge −0.002. That splits what two elements cause together equally between them, and would add up to the first part if second order were exact.", "Orbital moments are means over a site's atoms, projected on orthogonalised (Löwdin) atomic orbitals, in second variation, and positive where parallel to the atom's spin.", "The dipolar part is summed over the spin density of the run without spin–orbit coupling. It leaves out each atom's field on itself, taking an atom to be all the points that lie nearest to it.", "In its projected form, r²SCAN sees the spin density only along the direction that is being tested, so a tilt of the spins away from that direction has no exchange field.", "The finest k-mesh has 2,400 points. The directions' energies are summed on it by tetrahedra, which have no smearing but converge more slowly with the k-mesh. The density, the spin and orbital moments and the elements' shares have a Gaussian smearing of 0.1 eV. The PAW data and the cutoff, of 561 eV, are the defaults of the DFT code."]}, "run_times": {"this_property": ["r²SCAN single point (12 atoms, 300 k-points, spin-polarised): 39 s on 4 vCPUs (Intel Xeon).", "NumPy and SciPy, dipolar sum over the spin density: 9 s on 4 vCPUs (Intel Xeon).", "r²SCAN single point with force-theorem magnetic anisotropy, continued from the converged state (12 atoms, 300 k-points, 2,400-point k-mesh for the non-self-consistent bands, spin-polarised): 6.7 min on 4 vCPUs (Intel Xeon).", "Together these used 30 vCPU-minutes."]}}